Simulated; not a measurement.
{"formula": "TlAlF4", "space_group": "C2/c", "property": "Seebeck coefficient against doping and temperature", "of": {"carriers": "holes"}, "method": {"name": "Boltzmann equation at a constant relaxation time, on r²SCAN's bands with spin–orbit coupling", "program": "The DFT code and BoltzTraP2 26.3.1", "known_error": "In our only tests with gaps over 1 eV in r²SCAN, on three oxides and TiCoSb, whose gaps reach 2.2 eV, it fell short of all 14 measured coefficients, typically by a third."}, "notes": ["BoltzTraP2 interpolated the bands from 536 k-points that symmetry leaves distinct, and misses further points near the edges by about 2 meV.", "Each mass is that of one parabolic band with as many holes and the same conductivity or Seebeck coefficient.", "While one sign of carrier conducts, the coefficient depends on how the relaxation time changes with energy, and not on its length. The second set of values has scattering in proportion to the density of states, which in doped crystals missed measurements by more, nearly always falling short, and sometimes had the wrong sign.", "Doping only moves the Fermi level in the static crystal's bands, which is crude at 10²¹ per cm³. Phonon drag and polarons are left out, and whether the crystal can be so doped or so heated isn't calculated.", "The remaining notes are on the crystal's structure and ground state.", "Without spin–orbit coupling, the gap in r²SCAN of a halide of Tl or Pb is typically about 10% too narrow.", "With spin–orbit coupling a gap in r²SCAN is usually too narrow, so it needn't be nearer the real one than the gap without."], "caution": "Some of these results are doubtful; see the notes after them.", "structure": {"cell": {"a": 13.588, "b": 5.071, "c": 5.097, "beta": 111.46}, "sites": [["Tl", "4e", 0, 0.2383, 0.25], ["Al", "4c", 0.25, 0.25, 0], ["F", "8f", 0.1126, 0.3133, 0.8568], ["F", "8f", 0.2291, 0.0375, 0.2662]], "relaxed_in": "r²SCAN", "starting_structure": "a calculated one from the Materials Project"}, "values": {"net_doping_per_cm3": [1e+18, 1e+19, 1e+20, 1e+21], "seebeck_coefficient_microvolt_per_K": {"300 K": [762, 564, 366, 172], "600 K": [818, 620, 421, 223], "900 K": [843, 644, 446, 246]}, "seebeck_coefficient_with_scattering_by_density_of_states_microvolt_per_K": {"300 K": [729, 531, 334, 148], "600 K": [830, 632, 435, 245], "900 K": [882, 684, 486, 291]}, "seebeck_coefficient_by_axis_microvolt_per_K": {"best conducting": {"300 K": [752, 554, 356, 161], "600 K": [813, 615, 417, 219], "900 K": [842, 644, 445, 247]}, "second": {"300 K": [777, 579, 381, 188], "600 K": [824, 626, 427, 227], "900 K": [843, 645, 446, 246]}, "third": {"300 K": [755, 557, 360, 173], "600 K": [819, 621, 422, 225], "900 K": [838, 640, 441, 240]}}, "conductivity_over_relaxation_time_1e18_per_ohm_m_s": {"300 K": [0.0084, 0.084, 0.84, 7.8], "600 K": [0.0064, 0.064, 0.64, 6.1], "900 K": [0.0054, 0.054, 0.54, 5.2]}, "conductivity_over_relaxation_time_by_axis_1e18_per_ohm_m_s": {"best conducting": {"300 K": [0.015, 0.15, 1.4, 13], "600 K": [0.01, 0.1, 1.0, 9.7], "900 K": [0.0087, 0.087, 0.87, 8.3]}, "second": {"300 K": [0.01, 0.1, 1.0, 9.8], "600 K": [0.0085, 0.085, 0.84, 8.2], "900 K": [0.0073, 0.073, 0.72, 7.0]}, "third": {"300 K": [0.00062, 0.0061, 0.061, 0.54], "600 K": [0.00047, 0.0047, 0.046, 0.44], "900 K": [0.00039, 0.0039, 0.039, 0.37]}}, "fermi_level_below_the_valence_band_top_eV": {"300 K": [-0.17, -0.11, -0.05, 0.02], "600 K": [-0.4, -0.28, -0.16, -0.03], "900 K": [-0.63, -0.45, -0.27, -0.09]}, "conductivity_mass_in_electron_masses": {"300 K": [3.3, 3.3, 3.4, 3.6], "600 K": [4.4, 4.4, 4.4, 4.6], "900 K": [5.2, 5.2, 5.2, 5.4]}, "seebeck_mass_in_electron_masses": {"300 K": [8.0, 8.0, 8.0, 7.5], "600 K": [6.2, 6.2, 6.2, 5.8], "900 K": [5.0, 5.0, 5.0, 4.7]}, "highest_power_factor_over_relaxation_time_1e10_W_per_m_K2_s": {"300 K": 23, "600 K": 30, "900 K": 32}, "doping_at_that_power_factor_per_cm3": {"300 K": 1e+21, "600 K": 1e+21, "900 K": 1e+21}, "seebeck_coefficient_at_that_power_factor_microvolt_per_K": {"300 K": 176, "600 K": 223, "900 K": 246}, "gap_of_these_bands_eV": 4.67}, "ground_state": {"method": "r²SCAN", "program": "dft", "energy_above_hull_meV_per_atom": 0, "magnetic_order": "none"}, "notes_on_the_results": {"notes": ["The bands have a gap of 4.67 eV, against a gap of 4.93 eV without spin–orbit coupling.", "Within 0.3 eV of their top, the valence bands have maxima at a point near k = (0.23, 0.44, −0.37) (2 valleys). Here k is in the reciprocal axes of the conventional cell. Valleys with a barrier of under 15 meV between them count as one.", "The values without an axis are for grains of all orientations side by side. In so low a symmetry the axes are the conductivity's principal ones, which are found anew at each doping and temperature. It can conduct under 5% as well along the third as it does at best, so the coefficient there is of little use.", "The highest power factor is sought among the dopings of 10¹⁷ to 10²¹ per cm³ that give the coefficient the carriers' own sign, and leave the Fermi level within 0.5 eV of the gap. At 600 and 900 K it is still rising at one of those limits."]}, "run_times": {"this_property": ["r²SCAN+SOC single point with band energies, 3 runs (12 atoms, 60 k-points): from 12 s (bands at 70 k-points) to 27 s (bands at 264 k-points) on 16 vCPUs (AMD EPYC), summing to 65 s.", "BoltzTraP2, band interpolation and Boltzmann transport (12 atoms, 4 bands, 536 irreducible k-points): 6 s on 4 vCPUs (AMD EPYC).", "BoltzTraP2, band interpolation and search for valleys (12 atoms, 4 bands, 536 irreducible k-points): 4 s on 4 vCPUs (Intel Xeon).", "Together these used 18 vCPU-minutes."]}}